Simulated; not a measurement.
{"formula": "Mn4CuZnC2", "space_group": "P-6m2", "property": "relaxed structure and formation energy", "method": {"name": "r²SCAN", "program": "dft", "known_error": "On magnetic metals in our tests, it missed measured formation enthalpies by 0.08 eV per atom and volumes by 2% on average. Its competing phases and elements may have used any of our builds. Put on one zero, their energies agreed within 0.13 meV per atom in nine of ten, but about one magnetic run in fifty ended in another state."}, "notes": ["A learned potential took the relaxation's first steps, and DFT finished it. No distortion of lower symmetry was looked for, except any that an order of spins or orbitals brings, so the crystal may be unstable against one.", "The hull is built from a list of measured and predicted phases of these elements, in the same method. Most of those were relaxed by a learned potential and then loosely by DFT, which in a few left the potential's cell as it was.", "In our tests the cohesive energies of 22 transition metals missed by 0.4 eV per atom on average, and a compound carries its elements' errors in proportion.", "The states at the Fermi level are averaged over about 0.1 eV.", "A label such as Mn1 counts that element's sites, in the structure's order.", "Our list of phases has no other structure of this formula, so none was compared.", "r²SCAN can give a metal moments that are too large, or that the real one lacks, and can choose the wrong order."], "caution": "Some of these results are doubtful; see the notes after them.", "structure": {"cell": {"a": 2.846, "c": 12.687}, "sites": [["Mn", "2g", 0, 0, 0.3333], ["Mn", "2h", "1/3", "2/3", 0.161], ["Cu", "1a", 0, 0, 0], ["Zn", "1d", "1/3", "2/3", 0.5], ["C", "2i", "2/3", "1/3", 0.2487]], "relaxed_in": "r²SCAN", "before_relaxation": {"source": "a calculated one from the Open Quantum Materials Database", "space_group": "P-6m2", "cell": {"a": 2.838, "c": 12.649}, "sites": [["Mn", "2g", 0, 0, 0.3338], ["Mn", "2h", "1/3", "2/3", 0.1643], ["Cu", "1a", 0, 0, 0], ["Zn", "1d", "1/3", "2/3", 0.5], ["C", "2i", "2/3", "1/3", 0.2503]]}}, "values": {"formation_energy_eV_per_atom": -0.025, "energy_above_hull_meV_per_atom": 75, "cohesive_energy_eV_per_atom": 4.21, "band_gap_eV": 0.0, "states_at_fermi_level_per_eV_per_atom": 0.34, "unenhanced_sommerfeld_coefficient_mJ_per_K2_per_mol_of_atoms": 0.81, "density_g_per_cm3": 6.96, "volume_Å3_per_atom": 11.12, "magnetic_order": "ferromagnetic", "kind_of_order_is_decided_in_this_method": false, "net_moment_μB_per_formula_unit": 10.34, "dimensions_of_bonding": 3, "is_polar": false, "nearest_neighbours_Å": {"Mn–C": 1.96, "Mn–Cu": 2.62, "Mn–Zn": 2.68}, "neighbours": {"Mn1": "3 C at 1.96 Å, 3 Zn at 2.68 Å and 9 Mn (3 at 2.73 and 6 at 2.85 Å)", "Mn2": "3 C at 1.98 Å, 3 Cu at 2.62 Å and 9 Mn (3 at 2.73 and 6 at 2.85 Å)", "Cu": "6 Mn at 2.62 Å and 6 Cu at 2.85 Å [anticuboctahedron]", "Zn": "6 Mn at 2.68 Å and 6 Zn at 2.85 Å [anticuboctahedron]", "C": "6 Mn (3 at 1.96 and 3 at 1.98 Å) [CMn₆ octahedron]"}, "lowest_mixture_of_other_formulas": [{"formula": "Mn3ZnC", "space_group": "Pm-3m", "share_of_atoms": 0.478, "formation_energy_eV_per_atom": -0.117, "structure_is_from": "the Materials Project"}, {"formula": "Mn2Cu", "space_group": "I4/mmm", "share_of_atoms": 0.32, "formation_energy_eV_per_atom": -0.118, "structure_is_from": "our own calculations"}, {"formula": "C", "share_of_atoms": 0.154}, {"formula": "Cu5Zn8", "space_group": "I-43m", "share_of_atoms": 0.048, "formation_energy_eV_per_atom": -0.126, "structure_is_from": "the Materials Project"}], "energy_above_that_mixture_meV_per_atom": 75}, "notes_on_the_results": {"notes": ["Another state ties with parallel spins, which are shown by convention.", "Through its 3 C, each Mn shares edges with 3 Mn, and corners with 9 Mn (Mn–C–Mn 92 to 179°). That count leaves out Cu and Zn.", "The formation energy is relative to antiferromagnetic δ-Mn (lower in r²SCAN than its usual form), fcc Cu, hcp Zn and graphite.", "The magnetic order is undecided, since the lowest states are too close to rank with confidence."]}, "run_times": {"relaxation_and_ground_state": ["The learned potential PET-OMat, first guess at the structure, which DFT may not use (8 atoms): 10 s on 4 vCPUs (AMD EPYC).", "r²SCAN single point, 16 runs (8 atoms): from 10 s (588 k-points, light settings) to 1.7 min (1,156 k-points, spin-polarised) on 4 vCPUs (Intel Xeon), summing to 9.4 min.", "r²SCAN single point, 15 runs (spin-polarised): from 15 s (16 atoms, 578 k-points) to 56 s (32 atoms, 144 k-points, light settings) on 16 vCPUs, summing to 7.3 min.", "r²SCAN relaxation, 7 runs (spin-polarised): from 6 s (8 atoms, 507 k-points, 6 steps) to 1.7 min (16 atoms, 216 k-points, 11 steps) on 16 vCPUs, summing to 4.5 min.", "r²SCAN single point with band energies (8 atoms, 1,156 k-points, bands at 244 k-points, spin-polarised): 34 s on 16 vCPUs (Intel Xeon).", "Together these used 4.0 vCPU-hours."]}}